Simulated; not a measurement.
{"material": "amorphous SiO₂/largely crystalline HfO₂ with an oxide layer of 50% Na and 50% Nb", "family": "dipole layers between amorphous silica and largely crystalline hafnia", "design": {"dopant": "Na", "codopant": "Nb", "share": 50}, "added_cations_1e14_per_cm2": {"Na": 3.63, "Nb": 3.63}, "method": "Learned potentials made this structure. NEP89 quenched the two films, and PET-MAD relaxed them, and then, with every mass set to 25 u, melted the middle of the stack at 5000 K, held it at 3200 K for 4.5 ps, cooled it to 1400 K in 9 ps and then to 100 K, and relaxed it. r²SCAN at 500 eV (PAW, Γ point, dipole correction) then relaxed it for up to 12 steps, towards 0.12 eV/Å. Atoms tagged 0 stayed where the potentials put them, and those tagged 2 moved as one body. The undoped stacks' and crystalline oxides' values were calculated beforehand in the DFT code, with the same PAW files. A threshold shift is the vacuum step of a blank, which is the same stack with a layer of HfO₂, less this stack's.", "check_against_measurements": "This method missed its check: for six elements, differences between mean shifts were 0.32 V off, where 0.25 was allowed and predicting no change gives 0.44. That supports a large change's direction, and not its size. The other quantities are unchecked. No measured shift was compared for Na. No measured shift was compared for Nb.", "limits": "There is no silicon channel, gate metal or fixed charge, and the layer was put at the interface by hand. The potentials have no explicit long-range electrostatics. PET-MAD's energies favour large dipoles more than r²SCAN's do, so it probably exaggerates differences between layers. The slab's free faces can set its gap. The melt's height is fixed by an assumed volume for each oxide, which the added thickness mostly repeats.", "note": "This is one small glass. Its step scatters from glass to glass by 0.6 to 1.2 V, depending on the layer, so only the mean of many is a prediction. A state's shares are as the DFT code divides it among the atoms, and another division would give other shares.", "zero_of_the_shifts": "The blank only adds HfO₂ to HfO₂, which should shift nothing, yet its vacuum step lies 0.26 ± 0.05 V from that of the stack with no layer, for an unknown cause. So the zero of these shifts is unsure by about that much, and those from the blank were mostly more negative than the measured ones.", "threshold_shift_of_all_cells_V": {"mean": -1.181, "standard_error": 0.086, "cells": 126, "mean_from_the_stack_with_no_layer": -0.92}, "r2SCAN": {"vacuum_step_hafnia_less_silica_eV": 1.495, "slab_gap_eV": 2.725, "highest_filled_state_shares": {"O": 0.95, "Si": 0.0, "Hf": 0.05, "Na": 0.0, "Nb": 0.0}, "lowest_empty_state_shares": {"O": 0.69, "Si": 0.21, "Hf": 0.0, "Na": 0.08, "Nb": 0.02}, "threshold_shift_V": -3.191, "largest_force_left_eV_per_angstrom": 0.069, "dopants": {"Na": {"effective_coordination_number": 4.24, "oxygen_bond_angstrom": 2.47, "share_of_its_oxygens_on_Si": 0.56, "share_of_its_oxygens_on_Hf": 0.44}, "Nb": {"effective_coordination_number": 4.97, "oxygen_bond_angstrom": 1.941, "share_of_its_oxygens_on_Si": 0.17, "share_of_its_oxygens_on_Hf": 0.67}}, "Si_O_Si_bridges": 43, "oxygens_on_one_Si": 10, "O_O_bonds": 0}, "structure_from_the_learned_potentials": {"cell_angstrom": [10.5, 10.5, 29.0], "elements": "O O O O O Si Si O O O O O O O Si O O Si O O O Si Si Si Si O O Si O O O Si O Si O O O O O O O Si O O O Si O Si O O Si Si O O Si O Si O O Si Si O O O Si O Si O O Si O Si O O O O Hf Hf O Hf Hf O O O O O O O O Hf O O Hf Hf O Hf O Hf Hf O O O Hf O Hf Hf O Hf O Hf O O O O Hf O Hf Hf O Hf O Hf O Hf O O O O O O O O O O O O O O O Hf Hf Hf O O O O Na Nb Nb O Nb Nb Na O O O O O Na Na O O O O", "tags": "00010000110000011110000101110100111110010010011010111110110100111001111021121221221111122221212221111121122211212212122211121112221211222121211211111111111111111111", "positions_angstrom": [[8.595, 2.858, 5.247], [7.49, 2.323, 7.558], [4.572, 2.184, 7.842], [4.572, 6.618, 12.495], [8.938, 7.068, 8.499], [7.246, 3.088, 6.149], [4.482, 1.883, 6.253], [7.182, 4.684, 6.431], [7.877, 3.339, 11.82], [4.835, 10.451, 9.45], [0.291, 10.341, 7.912], [3.583, 8.041, 5.796], [9.866, 8.601, 6.206], [5.073, 6.066, 6.36], [10.054, 2.414, 5.85], [10.2, 4.77, 11.611], [2.118, 6.264, 11.788], [4.931, 1.569, 9.342], [3.673, 2.217, 10.165], [5.875, 2.416, 5.569], [7.478, 7.368, 6.397], [3.532, 6.531, 6.4], [8.811, 2.454, 8.48], [3.379, 7.317, 11.753], [6.568, 6.095, 6.934], [9.007, 3.712, 9.43], [2.421, 10.17, 10.455], [5.379, 1.374, 16.227], [2.935, 6.519, 7.92], [3.356, 4.768, 9.948], [10.207, 0.818, 5.512], [3.209, 9.513, 6.383], [2.695, 3.352, 12.219], [10.03, 8.96, 11.706], [0.65, 9.918, 12.389], [2.09, 9.714, 16.432], [9.075, 1.162, 9.413], [2.65, 5.409, 5.586], [6.499, 6.269, 8.555], [6.298, 2.035, 10.091], [4.184, 0.282, 6.008], [2.167, 3.931, 6.127], [0.962, 5.802, 9.562], [8.343, 9.506, 8.025], [10.048, 2.59, 7.46], [7.669, 6.798, 9.57], [5.255, 3.874, 11.522], [9.527, 10.202, 8.922], [7.994, 5.675, 10.674], [0.786, 3.398, 5.424], [3.74, 3.621, 11.037], [2.245, 10.021, 12.104], [10.009, 9.345, 10.146], [3.76, 7.955, 10.254], [0.658, 6.052, 11.155], [2.064, 4.099, 7.761], [3.58, 9.41, 9.547], [3.292, 4.125, 14.781], [1.741, 9.798, 5.788], [8.79, 4.308, 10.896], [8.673, 8.107, 7.23], [3.147, 9.31, 7.986], [10.32, 7.356, 11.648], [5.959, 9.46, 12.317], [7.175, 8.44, 12.159], [3.262, 2.797, 5.722], [2.335, 5.307, 8.832], [7.237, 8.008, 10.551], [5.936, 1.657, 12.781], [6.361, 2.672, 11.647], [8.622, 9.215, 12.418], [0.245, 10.005, 6.322], [3.971, 2.845, 23.686], [5.112, 2.888, 20.053], [4.093, 1.432, 15.144], [1.529, 2.844, 23.746], [8.942, 1.086, 19.527], [2.678, 4.593, 23.321], [9.179, 8.093, 21.732], [5.103, 0.005, 13.759], [0.09, 6.343, 22.222], [9.219, 9.848, 23.682], [5.076, 8.369, 17.789], [3.648, 6.577, 15.622], [2.15, 5.045, 18.732], [7.536, 8.214, 18.097], [2.235, 7.721, 18.147], [9.219, 2.848, 23.684], [6.777, 2.845, 23.739], [2.678, 1.093, 23.32], [6.458, 1.096, 21.921], [10.185, 8.092, 17.918], [7.924, 4.595, 23.313], [3.974, 4.476, 19.624], [1.529, 9.842, 23.745], [0.092, 2.845, 22.216], [9.181, 1.102, 21.728], [1.02, 3.094, 18.578], [3.98, 1.139, 19.637], [7.822, 6.402, 19.803], [2.65, 2.746, 19.636], [0.12, 1.251, 18.025], [2.678, 8.092, 23.322], [4.721, 8.757, 14.817], [1.043, 9.859, 18.146], [5.34, 6.346, 22.212], [6.454, 4.596, 21.922], [7.925, 8.094, 23.314], [7.248, 4.809, 17.978], [5.34, 6.673, 14.361], [3.931, 1.096, 21.734], [2.03, 3.182, 16.795], [6.778, 6.346, 23.738], [3.971, 9.848, 23.692], [8.942, 8.16, 19.657], [3.93, 8.099, 21.735], [6.458, 9.898, 18.526], [7.928, 1.096, 23.312], [1.206, 1.094, 21.93], [0.094, 9.843, 22.215], [10.478, 6.523, 20.015], [8.654, 4.475, 19.618], [6.036, 2.811, 16.35], [5.34, 2.845, 22.213], [7.835, 2.723, 19.661], [10.121, 4.607, 18.209], [10.297, 2.839, 20.148], [1.204, 4.596, 21.935], [1.531, 6.343, 23.753], [3.974, 6.346, 23.689], [10.368, 9.784, 19.959], [6.779, 9.846, 23.74], [6.292, 0.306, 15.389], [2.501, 10.468, 19.187], [9.176, 4.601, 21.729], [3.927, 4.599, 21.732], [9.219, 6.344, 23.693], [5.112, 6.126, 19.962], [1.206, 8.089, 21.933], [3.543, 8.39, 16.545], [5.34, 9.846, 22.216], [6.284, 6.593, 18.346], [7.872, 0.614, 17.863], [6.456, 8.096, 21.923], [7.827, 9.85, 20.059], [3.122, 0.615, 12.914], [8.384, 5.388, 13.547], [2.845, 4.863, 16.514], [0.799, 6.509, 18.24], [6.103, 4.84, 14.341], [2.76, 2.498, 13.992], [6.925, 4.461, 16.059], [7.593, 8.673, 15.769], [7.112, 7.363, 13.372], [8.562, 4.137, 15.452], [4.454, 4.916, 17.613], [1.097, 2.206, 14.335], [6.484, 6.496, 16.185], [1.614, 1.76, 9.064], [9.894, 2.326, 15.865], [2.87, 8.62, 12.574], [1.212, 5.85, 16.438], [4.951, 0.806, 17.694], [5.228, 10.121, 20.089]]}, "structure_after_r2SCAN": {"cell_angstrom": [10.5, 10.5, 29.0], "elements": "O O O O O Si Si O O O O O O O Si O O Si O O O Si Si Si Si O O Si O O O Si O Si O O O O O O O Si O O O Si O Si O O Si Si O O Si O Si O O Si Si O O O Si O Si O O Si O Si O O O O Hf Hf O Hf Hf O O O O O O O O Hf O O Hf Hf O Hf O Hf Hf O O O Hf O Hf Hf O Hf O Hf O O O O Hf O Hf Hf O Hf O Hf O Hf O O O O O O O O O O O O O O O Hf Hf Hf O O O O Na Nb Nb O Nb Nb Na O O O O O Na Na O O O O", "tags": "00010000110000011110000101110100111110010010011010111110110100111001111021121221221111122221212221111121122211212212122211121112221211222121211211111111111111111111", "positions_angstrom": [[8.595, 2.858, 5.247], [7.49, 2.323, 7.558], [4.572, 2.184, 7.842], [4.673, 6.674, 12.32], [8.938, 7.068, 8.499], [7.246, 3.088, 6.149], [4.482, 1.883, 6.253], [7.182, 4.684, 6.431], [7.921, 3.381, 11.761], [4.853, 10.495, 9.412], [0.291, 10.341, 7.912], [3.583, 8.041, 5.796], [9.866, 8.601, 6.206], [5.073, 6.066, 6.36], [10.054, 2.414, 5.85], [10.233, 4.832, 11.573], [2.134, 6.364, 11.764], [4.945, 1.615, 9.348], [3.709, 2.238, 10.197], [5.875, 2.416, 5.569], [7.478, 7.368, 6.397], [3.532, 6.531, 6.4], [8.811, 2.454, 8.48], [3.421, 7.382, 11.707], [6.568, 6.095, 6.934], [9.019, 3.74, 9.401], [2.467, 10.246, 10.487], [5.692, 1.598, 15.971], [2.935, 6.519, 7.92], [3.303, 4.75, 9.973], [10.207, 0.818, 5.512], [3.209, 9.513, 6.383], [2.681, 3.329, 12.26], [10.078, 9.031, 11.671], [0.697, 9.947, 12.395], [2.474, 9.945, 16.114], [9.071, 1.16, 9.413], [2.65, 5.409, 5.586], [6.499, 6.269, 8.555], [6.33, 2.125, 10.022], [4.184, 0.282, 6.008], [2.167, 3.931, 6.127], [0.969, 5.865, 9.54], [8.343, 9.506, 8.025], [10.048, 2.59, 7.46], [7.669, 6.823, 9.552], [5.264, 3.94, 11.483], [9.527, 10.202, 8.922], [8.022, 5.732, 10.666], [0.786, 3.398, 5.424], [3.722, 3.633, 11.105], [2.299, 10.09, 12.153], [10.128, 9.348, 10.094], [3.75, 8.008, 10.202], [0.682, 6.124, 11.137], [2.064, 4.099, 7.761], [3.587, 9.474, 9.542], [3.425, 4.463, 14.39], [1.741, 9.798, 5.788], [8.822, 4.362, 10.87], [8.673, 8.107, 7.23], [3.147, 9.31, 7.986], [10.305, 7.406, 11.67], [5.956, 9.625, 12.084], [7.202, 8.652, 11.981], [3.262, 2.797, 5.722], [2.335, 5.307, 8.832], [7.272, 8.112, 10.417], [6.035, 1.725, 12.681], [6.399, 2.773, 11.58], [8.642, 9.44, 12.234], [0.245, 10.005, 6.322], [4.37, 3.122, 23.342], [5.468, 3.147, 19.712], [4.337, 1.674, 15.011], [1.928, 3.122, 23.403], [9.338, 1.371, 19.214], [3.077, 4.871, 22.977], [9.578, 8.371, 21.388], [5.144, 0.141, 13.618], [0.489, 6.62, 21.878], [9.618, 10.126, 23.339], [5.488, 8.651, 17.504], [3.948, 6.794, 15.425], [2.512, 5.215, 18.26], [7.946, 8.502, 17.761], [2.621, 7.876, 17.854], [9.618, 3.125, 23.341], [7.176, 3.123, 23.396], [3.076, 1.371, 22.976], [6.857, 1.373, 21.578], [10.58, 8.341, 17.572], [8.323, 4.872, 22.97], [4.336, 4.7, 19.267], [1.928, 10.119, 23.401], [0.491, 3.123, 21.872], [9.58, 1.379, 21.385], [1.366, 3.309, 18.131], [4.333, 1.378, 19.334], [8.221, 6.688, 19.489], [3.012, 2.971, 19.161], [0.475, 1.475, 17.654], [3.077, 8.37, 22.978], [5.009, 8.872, 14.588], [1.4, 10.122, 17.818], [5.739, 6.623, 21.868], [6.853, 4.873, 21.579], [8.324, 8.372, 22.97], [7.61, 5.058, 17.709], [5.562, 6.767, 14.129], [4.33, 1.373, 21.391], [2.419, 3.268, 16.269], [7.177, 6.624, 23.394], [4.37, 10.125, 23.348], [9.334, 8.447, 19.33], [4.328, 8.377, 21.392], [6.857, 10.188, 18.207], [8.326, 1.373, 22.968], [1.605, 1.372, 21.587], [0.492, 10.12, 21.872], [10.866, 6.754, 19.668], [9.052, 4.746, 19.311], [6.544, 2.931, 16.008], [5.739, 3.123, 21.87], [8.232, 2.999, 19.372], [10.482, 4.871, 17.851], [10.722, 3.106, 19.758], [1.603, 4.874, 21.591], [1.93, 6.62, 23.409], [4.373, 6.623, 23.345], [10.76, 10.055, 19.612], [7.178, 10.124, 23.396], [6.487, 0.431, 15.155], [2.895, 10.66, 18.834], [9.574, 4.879, 21.386], [4.326, 4.877, 21.388], [9.618, 6.622, 23.35], [5.47, 6.365, 19.57], [1.605, 8.367, 21.59], [3.888, 8.606, 16.366], [5.739, 10.124, 21.873], [6.703, 6.875, 18.062], [8.273, 0.924, 17.509], [6.855, 8.374, 21.58], [8.228, 10.142, 19.717], [3.118, 0.692, 12.988], [8.76, 5.831, 13.44], [3.173, 5.117, 16.167], [1.116, 6.722, 17.88], [6.38, 4.984, 14.096], [2.701, 2.66, 14.207], [7.251, 4.675, 15.816], [7.626, 8.859, 15.435], [7.244, 7.563, 13.168], [8.885, 4.414, 15.193], [4.808, 4.974, 17.211], [1.011, 2.282, 14.279], [6.783, 6.697, 15.908], [1.594, 1.724, 9.38], [9.502, 2.119, 15.724], [2.954, 8.681, 12.56], [1.512, 6.08, 16.075], [5.322, 1.095, 17.458], [5.631, 10.388, 19.759]]}, "run_times": ["melt and quench of 2 cells with the learned potential PET-MAD, 64 runs (164 atoms): 2,143 to 8,063 s each on 4 vCPUs (AMD EPYC, Intel Xeon).", "r²SCAN relaxation, 127 runs (164 atoms): 98 to 1,112 s each on 16 vCPUs (AMD EPYC, Intel Xeon).", "HSE06 single point, 3 runs (164 atoms): 463 to 929 s each on 16 vCPUs (AMD EPYC, Intel Xeon)."]}